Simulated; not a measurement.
{"formula": "UCm2N4", "space_group": "Pbam", "property": "refractive index and optical absorption", "method": {"name": "r²SCAN by independent particles, moved to HSE06's gap, without excitons, local fields, phonons or spin–orbit coupling", "program": "dft", "known_error": "We have no test on magnets, and in our tests on 54 other crystals with direct gaps over 1.2 eV, it missed the refractive index measured below the gap by 3% on average."}, "notes": ["Spin–orbit coupling, which is left out, narrows the band gap by an estimated 0.22 eV, and may move the onsets by as much.", "The onsets share the error of HSE06's gap. We have no test on such magnets, and in our tests on four magnetic dioxides of actinides HSE06 missed the measured gap by 0.3 eV on average.", "The remaining notes are on the crystal's structure and ground state.", "Nearly all the compounds of Cm from which the hull is built are copies of like elements' compounds, so a missing competing phase is likelier than usual.", "In our tests against measurement, r²SCAN bound U₂N₃ too strongly, by 0.12 to 0.15 eV per atom, though it had UN's formation energy right.", "The gap in r²SCAN is typically 20 to 30% too narrow, by our tests.", "With spin–orbit coupling a gap in r²SCAN is usually too narrow, so it needn't be nearer the real one than the gap without.", "r²SCAN can choose the wrong magnetic order, or give one to a crystal that really has none."], "caution": "The crystal's structure or ground state is in some doubt; see the notes after the results.", "values": {"refractive_index_at_long_wavelengths": 2.9, "electronic_permittivity": 8.39, "refractive_index_at_589_nm": 3.14, "refractive_index_at_589_nm_by_polarisation": {"along a": 3.17, "along b": 3.16, "along c": 3.1}, "birefringence_at_long_wavelengths": 0.064, "birefringence_at_589_nm": 0.071, "abbe_number": null, "onset_of_direct_absorption_at_1_per_μm_eV": 2.77, "onset_above_band_gap_eV": 0.48, "onset_of_direct_absorption_at_10_per_μm_eV": 3.02, "direct_absorption_at_589_nm_per_μm": 0, "efficiency_of_an_ideal_solar_cell_0.5_μm_thick_by_direct_absorption_percent": 6.3}, "structure": {"cell": {"a": 5.889, "b": 9.944, "c": 3.57}, "sites": [["U", "2a", 0, 0, 0], ["Cm", "4h", 0.0608, 0.3231, 0.5], ["N", "4g", 0.1409, 0.8094, 0], ["N", "4h", 0.2288, 0.0427, 0.5]], "relaxed_in": "r²SCAN", "starting_structure": "a guess, made by putting other elements into another crystal's structure, with its cell estimated from like compounds, by learned potentials and a fit to DFT's volumes"}, "ground_state": {"method": "r²SCAN", "program": "dft", "energy_above_hull_meV_per_atom": 0, "magnetic_order": "antiferromagnetic"}, "notes_on_the_results": {"notes": ["Every transition is moved up by 1.13 eV, which makes the least direct gap 2.66 eV, as in HSE06. The band gap in HSE06 is 2.28 eV, and without phonons nothing is absorbed between the two.", "The transition across r²SCAN's least direct gap is forbidden or nearly so: its Kane energy 2|p|²/m is under 0.01 eV. The first transition at that point whose mean Kane energy is 1 eV or more lies 0.81 eV higher.", "Some polarisation reaches 1 per μm at 2.76 eV, and at 2.84 eV all of them do, a spread of 0.08 eV. By axis, it is first reached at 2.76 eV along a, 2.76 eV along b and 2.84 eV along c.", "Up to 10 eV, the mean ε₂, smoothed by 0.1 eV, has a peak of 9.2 at 4.3 eV.", "The mean index rises by 0.2683 from 656 to 486 nm, for an Abbe number of 8.0, which doesn't count, since the crystal absorbs at or near those wavelengths.", "Sunlight (AM1.5G) offers 9.2 mA/cm² above the band gap of 2.28 eV, of which a film 500 nm thick on a mirror, with no reflection at its front, absorbs 3.5 by direct transitions. With only the radiative loss of a perfect absorber with that gap, a film's efficiency would be 6.3%. With so indirect a gap a real film also absorbs with a phonon's help, as silicon does, and could be far more efficient.", "In a magnet one shift for all transitions is crude, and those within an ion's own shell, which colour many such crystals, are missing. If p, d or f levels of uranium and Cm form a band edge, spin–orbit coupling mixes them, which can brighten a weak or forbidden transition, though not one that parity forbids, and can shrink the spread between polarisations. r²SCAN misplaces the f levels of uranium and Cm, so the transitions from or to them are unreliable.", "The remaining notes are on the crystal's structure and ground state.", "The ground state's band edges weren't searched for again with spin–orbit coupling, so its gap with that may be too wide."]}, "run_times": {"this_property": ["HSE06 single point with band energies (28 atoms, 24 k-points, bands at 4 k-points, spin-polarised): 14 min on 16 vCPUs (Intel Xeon).", "r²SCAN single point with independent-particle optics, 2 runs (28 atoms, 90 k-points, spin-polarised): 54 s (1 k-point for the optics, 185 empty bands) and 35 min (232 empty bands, k·p interpolation between the k-points) on 16 vCPUs (Intel Xeon).", "Together these used 13 vCPU-hours."]}}